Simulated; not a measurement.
{"formula": "Zr4Pd2O", "space_group": "Fd-3m", "property": "Bader charges", "method": {"name": "r²SCAN, with Bader's analysis of the density", "program": "our DFT code", "known_error": "In our tests on over 100 crystals, our DFT code's and VASP's mean charges of an element differed by 0.01 e in the median, and by about 0.3 e at most, in perchlorates, where our DFT code's match a calculation with all the electrons."}, "notes": ["Sites are numbered by element in the order of the structure's list, and are given only where an element's atoms differ by 0.05 e or more.", "A Bader charge is not an oxidation state: in a salt it's usually smaller, and in an alloy it also counts how the atoms share the space.", "Our own script averages the atoms' charges, and gives any maximum of the density on a bond between two like atoms of a non-metal or metalloid to those atoms.", "Electrons between the atoms, as in an electride, count as an atom's unless the density has a maximum there."], "caution": "The crystal's structure or ground state is in some doubt; see the notes after the results.", "structure": {"origin_choice": 2, "cell": {"a": 12.502}, "sites": [["Zr", "16c", 0, 0, 0], ["Zr", "48f", 0.4435, 0.125, 0.125], ["Pd", "32e", 0.2156, 0.2156, 0.2156], ["O", "16d", 0.5, 0.5, 0.5]], "relaxed_in": "r²SCAN", "starting_structure": "a measured one from the Crystallography Open Database"}, "values": {"mean_charges_e": {"Zr": 1.36, "Pd": -1.97, "O": -1.49}, "charges_of_unlike_sites_e": {"Zr1": 1.47, "Zr2": 1.32}, "mean_basin_volumes_Å3": {"Zr": 15.4, "Pd": 24.8, "O": 11.0}}, "ground_state": {"method": "r²SCAN", "program": "our DFT code", "energy_above_hull_meV_per_atom": 3, "magnetic_order": "ferromagnetic", "kind_of_order_is_decided_in_this_method": false}, "notes_on_the_results": {"notes": ["The remaining notes are on the crystal's structure and ground state.", "The magnetic order is undecided, since the lowest states are too close to rank with confidence. DFT often gives a metal weak moments that the real one lacks, so this one's may not be real."]}, "run_times": {"this_property": ["Our DFT code, r²SCAN single point with Bader charges (28 atoms, 6×6×6 k-mesh, spin-polarised): 55 s on 16 vCPUs (AMD EPYC)."]}}